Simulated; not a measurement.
{"formula": "ZrS2", "space_group": "P-3m1", "property": "lattice thermal conductivity", "of": {"temperature_K": 300}, "method": {"name": "the phonons' Boltzmann equation with three-phonon, four-phonon and isotope scattering, and wave-like tunnelling between branches, on forces from r²SCAN+rVV10", "program": "The DFT code, phono3py 4.13 and FourPhonon 1.3, with our own scripts for the force constants", "known_error": "In our test of r²SCAN+rVV10 near 300 K on 14 crystals of layers or chains, and none of molecules, it was typically a factor of 1.4 from the measured value, and mostly too high."}, "notes": ["The conductivity is a mean over directions, for the perfect lattice as it is at 0 K, whether or not that survives to this temperature.", "The force constants were fitted to the forces in 96 randomly displaced supercells, with Born charges found by perturbation theory with r²SCAN.", "Across weak bonds the value is the least sure: in three layered crystals, other random supercells moved it by 11 to 24%, and the ratio of the best direction to the worst by up to 37%.", "The strongest bonds set the cubic forces' share, which says little of a loosely held atom.", "The carriers' medians are weighted by the heat that each mode carries, and that of the free path needn't be the product of the other two. These medians follow whichever modes still carry the heat, so more scattering can raise them.", "The carriers' speed along a direction is only its part that way, and the figures that name no direction are of the mean.", "Branches are counted from the lowest at each wavevector.", "The phonons' mesh has 5,733 wavevectors, and a listed mode's share of the heat is that of all its equivalent wavevectors together. The modes nearest Γ also stand for the longer waves that the mesh misses, so their shares, and those of the lowest frequencies, depend on the mesh.", "Tunnelling between branches is in the conductivity, and is left out of the shares of the heat and of the medians.", "The grains' walls are taken to scatter every phonon. The values by axis within one grain have the bulk crystal's tunnelling.", "Wavevectors q are in the reciprocal axes of the conventional cell.", "The remaining notes are on the crystal's structure and ground state.", "A crystal with this formula and space group has been made, but this one began from another, predicted structure, and needn't have the same arrangement of atoms.", "The gap in r²SCAN+rVV10 is typically 20 to 30% too narrow, by our tests."], "caution": "Some of these results are doubtful; see the notes after them.", "structure": {"cell": {"a": 3.674, "c": 5.862}, "sites": [["Zr", "1a", 0, 0, 0], ["S", "2d", "1/3", "2/3", 0.2461]], "relaxed_in": "r²SCAN+rVV10", "starting_structure": "a guess, made by putting other elements into another crystal's structure, and relaxing or resizing it with learned potentials"}, "values": {"conductivity_W_per_m_K": 12, "conductivity_by_axis_W_per_m_K": {"a": 17, "b": 17, "c": 3.4}, "isotopically_pure_conductivity_W_per_m_K": 12, "conductivity_in_100_nm_grains_W_per_m_K": 6.3, "conductivity_by_axis_within_one_100_nm_grain_W_per_m_K": {"a": 8.7, "b": 8.7, "c": 1.5}, "frequency_below_which_heat_is_carried_in_100_nm_grains_cm-1": {"50%": 89, "90%": 169}, "percent_of_heat_by_the_lowest_three_branches_in_100_nm_grains": 92, "lattice_thermal_diffusivity_mm2_per_s": 7.5, "isochoric_heat_capacity_MJ_per_m3_K": 1.63, "heat_carriers": {"median_free_path_nm": 79, "median_speed_km_per_s": 3.8, "median_lifetime_ps": 22, "percent_of_heat_capacity_that_carries_half_the_heat": 1.4}, "heat_carriers_along_the_best_direction": {"median_speed_km_per_s": 3.1, "median_lifetime_ps": 17, "percent_of_heat_capacity_that_carries_half_the_heat": 0.8}, "heat_carriers_along_the_worst_direction": {"median_speed_km_per_s": 1.8, "median_lifetime_ps": 62, "percent_of_heat_capacity_that_carries_half_the_heat": 0.2}, "frequency_below_which_heat_is_carried_cm-1": {"50%": 52, "90%": 152}, "percent_of_heat_by_frequency_cm-1": {"0 to 20": 9, "20 to 40": 34, "40 to 60": 14, "60 to 80": 9, "80 to 100": 6, "100 to 120": 7, "120 to 140": 7, "140 to 160": 6, "160 to 180": 2, "over 180": 5}, "percent_of_heat_by_branch": {"1": 17, "2": 28, "3": 51, "4": 1, "5": 1, "6": 0, "7 to 9": 2}, "modes_that_carry_the_most_heat": [{"branch": 3, "at": "q = (1/21, 0, 0)", "equivalent_wavevectors": 6, "frequency_cm-1": 30, "speed_km_per_s": 6.0, "lifetime_ps": 160, "percent_of_heat": 6.0}, {"branch": 3, "at": "q = (1/21, 0, 1/13)", "equivalent_wavevectors": 6, "frequency_cm-1": 31, "speed_km_per_s": 5.8, "lifetime_ps": 180, "percent_of_heat": 5.1}, {"branch": 3, "at": "q = (0, 1/21, 1/13)", "equivalent_wavevectors": 6, "frequency_cm-1": 32, "speed_km_per_s": 5.8, "lifetime_ps": 110, "percent_of_heat": 3.2}, {"branch": 2, "at": "q = (1/21, 0, 0)", "equivalent_wavevectors": 6, "frequency_cm-1": 19, "speed_km_per_s": 3.8, "lifetime_ps": 200, "percent_of_heat": 2.9}, {"branch": 2, "at": "q = (0, 1/21, 1/13)", "equivalent_wavevectors": 6, "frequency_cm-1": 19, "speed_km_per_s": 3.5, "lifetime_ps": 230, "percent_of_heat": 2.4}, {"branch": 3, "at": "q = (1/21, 0, 2/13)", "equivalent_wavevectors": 6, "frequency_cm-1": 33, "speed_km_per_s": 4.9, "lifetime_ps": 110, "percent_of_heat": 1.8}, {"branch": 2, "at": "q = (1/21, 0, 1/13)", "equivalent_wavevectors": 6, "frequency_cm-1": 21, "speed_km_per_s": 3.6, "lifetime_ps": 110, "percent_of_heat": 1.2}, {"branch": 3, "at": "q = (1/21, 1/21, 1/13)", "equivalent_wavevectors": 12, "frequency_cm-1": 53, "speed_km_per_s": 5.8, "lifetime_ps": 26, "percent_of_heat": 1.2}], "heat_capacity_weighted_anharmonic_linewidth_percent_of_frequency": 3.8, "cubic_forces_at_classical_thermal_displacements_percent_of_harmonic": 17, "four_phonon_percent_of_heat_carrying_phonons_scattering": 7, "tunnelling_percent_of_conductivity": 1}, "measured": ["Measured: thermal conductivity 2.22 W/(m K)."], "ground_state": {"method": "r²SCAN+rVV10", "program": "dft", "energy_above_hull_meV_per_atom": 0, "magnetic_order": "none"}, "notes_on_the_results": {"notes": ["The conductivity would be 8% higher without four-phonon scattering, and 5% lower in the relaxation-time approximation.", "Our own correction for the longest sound waves, which phono3py's mesh samples poorly, gives 9% of the conductivity.", "By the fitted force constants, the lowest optical mode at Γ is 165 cm⁻¹, moving the atoms mostly perpendicular to c, with 59% of its kinetic energy on S and 41% on Zr; and the lowest mode of the waves that double the cell, at A, is 29 cm⁻¹, moving the atoms mostly perpendicular to c, with 61% of its kinetic energy on Zr and 39% on S. Under 40 cm⁻¹ the fit can be off by tens of cm⁻¹, and can hide a weak instability.", "A separate calculation of its harmonic spectrum, by frozen waves, found no imaginary mode at its own wavevectors.", "The remaining notes are on the crystal's structure and ground state.", "The crystal's relaxation began in space group P-3m1 with 9 atoms in the primitive cell, and ended within 0.03 Å of a smaller cell in that group."]}, "run_times": {"this_property": ["Drawing of randomly displaced supercells: 1 s on 4 vCPUs (Intel Xeon).", "r²SCAN+rVV10 single point, 46 runs: from 6 s (27 atoms, 12 k-points) to 20 s (30 atoms, 12 k-points) on 16 vCPUs, summing to 7.4 min.", "r²SCAN+rVV10 single point, 54 runs: from 11 s (18 atoms, 15 k-points) to 31 s (30 atoms, 2×2×2 k-mesh) on 4 vCPUs (AMD EPYC), summing to 14 min.", "r²SCAN DFPT permittivity and Born charges with their ground state (3 atoms, 288 k-points, further k-points of its own for the field's response): 18 s on 4 vCPUs (AMD EPYC).", "phono3py and FourPhonon, phonon Boltzmann transport with three-phonon scattering and randomly sampled four-phonon processes, after a fit of force constants to given forces (3 atoms, 5,733 three-phonon q-points): 6.5 min on 16 vCPUs (Intel Xeon).", "Together these used 4.7 vCPU-hours."]}}